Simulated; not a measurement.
{"formula": "CuMnCr4S8", "space_group": "F-43m", "property": "band gap", "method": {"name": "HSE06, without phonons or spin–orbit coupling", "program": "dft", "known_error": "In our tests HSE06 and r²SCAN disagreed on which magnets are half-metals, as on Co₂MnSi and Co₂FeSi, and we have no test of one spin's gap against measurement."}, "notes": ["HSE06 exaggerates a metal's splitting of the spins, and can make a half-metal of one that really has no such gap, or no moments.", "The calculation keeps the crystal's symmetry, so it could miss a gap that needs orbitals or charges to order, or atoms to pair.", "The remaining notes are on the crystal's structure and ground state.", "Without a U, r²SCAN can turn an insulating sulfide or selenide with moments into a metal, as r²SCAN did GaV₄S₈ in our tests, though most such metals had no gap in HSE06 either.", "r²SCAN can give a metal moments that are too large, or that the real one lacks, and can choose the wrong order."], "caution": "The crystal's structure or ground state is in some doubt; see the notes after the results.", "structure": {"cell": {"a": 9.978}, "sites": [["Cu", "4a", 0, 0, 0], ["Mn", "4c", 0.25, 0.25, 0.25], ["Cr", "16e", 0.6271, 0.6271, 0.6271], ["S", "16e", 0.3854, 0.3854, 0.3854], ["S", "16e", 0.8673, 0.8673, 0.8673]], "relaxed_in": "r²SCAN", "starting_structure": "a calculated one, made by putting other elements into a structure from the Materials Project or the Crystallography Open Database and relaxing it with the learned potential PET-OMat"}, "values": {"band_gap_eV": 0.0, "gap_of_one_spin_eV": 2.55}, "ground_state": {"method": "r²SCAN", "program": "dft", "energy_above_hull_meV_per_atom": 5, "band_gap_eV": 0.0, "magnetic_order": "ferromagnetic"}, "notes_on_the_results": {"notes": ["It is a half-metal in HSE06: the minority spin has a gap of 2.55 eV, with the Fermi level about 0.3 eV above the gap's lower edge.", "In r²SCAN it is a half-metal too.", "The remaining notes are on the crystal's structure and ground state.", "The Mn ions lie on a symmetry axis and, by a rough count from the net moment, may have their d level partly filled, and no run started from a Jahn–Teller distortion that alternates from ion to ion. So r²SCAN could have missed a gap that needs such a distortion, or an order of the orbitals or charges.", "The ground state's Fermi level lies about 0.3 eV below a gap of about 0.9 eV, with 1 hole between them for every 14 atoms."]}, "run_times": {"this_property": ["HSE06 single point with band energies, 2 runs (14 atoms, 4×4×4 k-mesh, bands at 1 k-point, spin-polarised): 94 s to 1.8 min each on 16 vCPUs (AMD EPYC).", "PBEsol+U single point, 6 runs (14 atoms, 2×2×2 k-mesh, spin-polarised): 4 to 8 s each on 4 vCPUs (AMD EPYC), summing to 37 s.", "PBEsol+U search for the lowest filling of the orbitals (14 atoms, 2×2×2 k-mesh, spin-polarised, light settings): 5 s on 4 vCPUs (AMD EPYC).", "Together these used 57 vCPU-minutes."]}}